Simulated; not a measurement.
{"formula": "AgCuIn2S4", "space_group": "I-42m", "property": "point defect", "of": {"defect": "In vacancy"}, "method": {"name": "r²SCAN supercell at one k-point, searched from several starting structures in PBEsol, corrected for its size, and set against HSE06's band edges", "program": "VASP 6.6.1, with our DFT code for the band edges and the permittivity, and pydefect 0.10.1 for the correction"}, "notes": ["Charges from +3 to −3 were calculated, in a supercell of 48 atoms whose images lie 10.6 Å apart. There, at one mean-value k-point, away from Γ, VASP relaxed 26 defect structures with PBEsol, and then, with r²SCAN, the best at each charge that the defect held. A relaxation stops, often at its first step in the second functional, once it is predicted to gain under 4 meV more in the first or 8 meV in the second, and that gain is counted. One that runs out of steps may have up to 50 meV left. The size correction (after Kumagai and Oba) uses a static permittivity of 9.9 to 11.2 by axis, from our DFT code's perturbation theory with r²SCAN. That functional gives this crystal a direct gap of only 0.31 eV, so the permittivity is a rough one, from a coarse k-mesh that avoids the points of high symmetry.", "The remaining notes are on the crystal's structure and ground state.", "r²SCAN puts Cu's and Ag's filled d levels too high, so such a compound's gap is typically 0.6 to 1.1 eV too narrow, and can close."], "caution": "Some of these results are doubtful; see the notes after them.", "values": {"host_band_gap_eV": 1.08, "stable_charges": null, "transition_levels": [{"charges": "+2/+1", "above_valence_band_eV": 0.1, "below_conduction_band_eV": 0.98}, {"charges": "+1/-1", "above_valence_band_eV": null, "below_conduction_band_eV": null}, {"charges": "-1/-3", "above_valence_band_eV": null, "below_conduction_band_eV": null}], "formation_energy_with_fermi_level_at_valence_band_top_eV": {"+3": 2.74, "+2": 2.63, "+1": 2.73, "0": 3.03, "-1": 3.05, "-3": 4.87}, "formation_energy_with_fermi_level_in_mid_gap_eV": null, "growth_for_these_energies": {"favours_the_defect": "most", "chemical_potentials_from_elements_at_0_K_eV": {"In": -1.83}, "in_equilibrium_with": ["the phases into which the crystal would decompose, in its place", "solid AgInS₂ from the Materials Project", "solid CuInS₂ from the Materials Project", "solid Cu₂InS₃ from Alexandria", "solid AgCuIn₁₀S₁₆ from the Materials Project"]}, "opposite_growth": {"chemical_potentials_from_elements_at_0_K_eV": {"In": -0.93}, "in_equilibrium_with": ["the phases into which the crystal would decompose, in its place", "elemental Ag", "solid AgInS₂ from the Materials Project", "solid AgIn₅S₈ from the Materials Project"], "adds_to_formation_energy_eV": 0.9}, "unpaired_electrons": {"+2": 1, "+1": 0, "-1": 2, "-3": 0}}, "structure": {"cell": {"a": 5.681, "c": 11.296}, "sites": [["Ag", "2a", 0, 0, 0], ["Cu", "2b", 0, 0, 0.5], ["In", "4d", 0, 0.5, 0.25], ["S", "8i", 0.2316, 0.2316, 0.3803]], "relaxed_in": "r²SCAN", "starting_structure": "a calculated one from the Alexandria database"}, "ground_state": {"method": "r²SCAN", "program": "our DFT code", "energy_above_hull_meV_per_atom": 6, "magnetic_order": "none"}, "notes_on_the_results": {"notes": ["Aligned by the mean electrostatic potential, HSE06's valence-band top lies 0.63 eV below r²SCAN's, and its conduction-band bottom 0.13 eV above r²SCAN's, whose gap is 0.32 eV with the supercell's settings. Unless it is said below, a deep level stays put while those edges move, so its depth changes by that edge's shift.", "At a charge of −1 the hole has a wide orbital made of the band's own states, so that hole's energy is counted from the valence-band top, and moves with it from r²SCAN to HSE06. It isn't clear whether one of its orbitals shifts with a band edge from r²SCAN to HSE06, which leaves its donor level and its acceptor level unsettled.", "At a charge of −3, its 4 nearest S (at first 2.49 Å away) move about 0.1 Å inwards. At a charge of −1, with two unpaired electrons and 61% of the atoms' spin on four Cu and four S, its 4 nearest S (at first 2.49 Å away) move about 0.1 Å inwards. At a charge of +1, one S atom nearby moves 3.1 Å, into the empty site, and then has 2 S at 2.18 to 2.21 Å. At a charge of +2, with one unpaired electron and 62% of the atoms' spin on two S and one Cu, one S atom nearby moves 2.7 Å, into the empty site, and then has 2 S at 2.11 to 2.16 Å.", "These energies put the crystal 6 meV per atom above its competing phases of other formulas, which is within the functional's error, so it is taken as level with them, which narrows the chemical potentials' range or fixes them.", "At a charge of +1 the defect can capture an electron from the conduction-band bottom, which frees 0.78 eV. Its luminescence isn't settled, since with the atoms held the charge of 0 didn't stay on the defect, so these numbers are only for information. The atoms then rearrange, by 23.1 amu^½ Å in mass-weighted distance, and give 2.64 eV to phonons, which is more than that, so it gives off no light. Of that relaxation, 0.04 eV is the correction for the cell's size, mostly for the ions' polarisation beyond it. The motion and its forces are only those within the cell. An atom moves by 1.5 Å or more, so that distance is too long if a like site lies nearer. By the forces that set off that motion, the phonons' mean energy is 5 meV, and so the Huang–Rhys factor is 504. The two states' parabolas cross 0.33 eV up, which is the classical barrier to capture without light. Any error in HSE06's gap passes into these energies. This capture is at the level (+1/0), 0.30 eV above the valence-band top and 0.78 eV below the conduction-band bottom. That isn't among the levels above, since the state at a charge of 0 misses being stable by 0.14 eV where it comes nearest. In that state, with one unpaired electron and 60% of the atoms' spin on two Cu and three S, its 4 nearest S (at first 2.49 Å away) move about 0.1 Å inwards.", "At a charge of 0 and −1 at least one starting structure didn't settle, or rearranged the whole cell, and is left out. At a charge of −1 or above, the vacancy's holes can bond the anions around it in many ways. So further starting structures brought those anions together, or moved one towards the empty site. The most promising new structures, if any, were also relaxed in r²SCAN, and count where it finds them clearly lower. A still lower one isn't ruled out. That near the valence-band top, and at so high a charge, (+2/+1) may not lie in the gap at all, given the error of the correction for the cell's size.", "A separate search, for the crystal's doping limits, found this defect lower, with a formation energy at the valence-band top of 3.41 eV at a charge of −2. So which charges are stable isn't settled, nor is any level or energy that this undercuts. With the Fermi level at the conduction-band bottom, Cu on In's site and a distant vacancy of Cu together cost 1.6 eV less, so there this vacancy may turn into such a pair.", "These numbers aren't settled, and are only for information. The charges that came out stable are +2, +1, −1 and −3. With the Fermi level at the valence-band top, the formation energy came out at 4.04 eV at a charge of −2. Counted from the valence-band top, the runs put the level (+1/−1) at 0.16 eV and the level (−1/−3) at 0.91 eV. In mid-gap the formation energy came out at 2.51 eV.", "At a charge of +3, where it isn't stable, the last carriers may be the band's own, which only so small a cell holds near the defect. The size correction reaches 2.5 eV, so the energy at a charge of −3 is less sure. The level (+2/+1) lies inside r²SCAN's own valence band, and would leave the gap if it moved with that edge to HSE06's. Each charge's spin was chosen at a k-point that splits degenerate levels, and in PBEsol unless another came close there, so a higher one may be the true one. Only the nearest neighbours are listed, so longer bonds may be left out."], "on_the_method": {"known_error": "This sort of defect wasn't checked systematically, but donors' levels deeper than 0.1 eV were 0.4 eV from measured ones on average, and anion vacancies' 0.6 eV; formation energies were 0.5 eV off for Schottky and Frenkel pairs, nearly all in halides, and a like calculation of neutral oxygen vacancies was 0.8 eV off."}}, "run_times": {"this_property": ["Our DFT code, r²SCAN single point (8 atoms, 75 k-points): 7 s on 4 vCPUs (AMD EPYC).", "Our DFT code, HSE06 single point (8 atoms, 75 k-points): 29 s on 16 vCPUs (AMD EPYC).", "Our DFT code, r²SCAN single point with band energies (8 atoms, 5×5×5 k-mesh, bands at 4 k-points): 8 s on 4 vCPUs (AMD EPYC).", "Our DFT code, r²SCAN DFPT permittivity and Born charges with their ground state (8 atoms, 75 k-points): 9.4 min on 4 vCPUs (AMD EPYC).", "Our DFT code, r²SCAN DFPT Γ-point phonons with their ground state (8 atoms, 75 k-points): 7.6 min on 16 vCPUs (AMD EPYC).", "pydefect, finite-size charge corrections, 33 runs: 2 to 3 s each on 4 vCPUs, summing to 68 s.", "Its runs, timed or not, include those on the perfect crystal, and any on an element, but not those behind its hull of competing phases."]}}